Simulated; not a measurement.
{"formula": "Sr2Ir2GaSn3", "space_group": "Cm", "property": "plasma frequency and Fermi velocity", "method": {"name": "r²SCAN", "program": "The DFT code and BoltzTraP2 26.3.1", "known_error": "In our tests on 28 metals, its plasma frequencies missed the measured ones by 13% in the median and were mostly too high, most of all in the magnets Fe and FeSn, at 1.7 and 2.6 times the measured."}, "notes": ["BoltzTraP2 interpolated the bands from 770 irreducible k-points. The sums over the Fermi surface are at 300 K, without spin–orbit coupling. The plasma frequency is Drude's, unscreened. All electrons are taken to have one mean free path λ, which isn't calculated. Correlations that make electrons heavier are left out."], "structure": {"cell": {"a": 11.657, "b": 4.326, "c": 7.506, "beta": 89.99}, "sites": [["Sr", "2a", 0, 0, 0], ["Sr", "2a", 0.1196, 0, 0.4812], ["Ir", "2a", 0.2695, 0, 0.0074], ["Ir", "2a", 0.8364, 0, 0.4986], ["Ga", "2a", 0.7329, 0, 0.193], ["Sn", "2a", 0.3986, 0, 0.7016], ["Sn", "2a", 0.4027, 0, 0.2998], ["Sn", "2a", 0.7085, 0, 0.8056]], "relaxed_in": "r²SCAN", "starting_structure": "a calculated one from the Open Quantum Materials Database"}, "values": {"plasma_frequency_eV": 3.92, "rms_fermi_velocity_1e5_m_per_s": 5.44, "resistivity_times_mean_free_path_1e-16_ohm_m2": 18.6, "lowest_plasma_frequency_eV": 2.99, "highest_plasma_frequency_eV": 4.82, "resistivity_times_mean_free_path_along_best_axis_1e-16_ohm_m2": 12.8, "resistivity_times_mean_free_path_along_worst_axis_1e-16_ohm_m2": 26.7}, "ground_state": {"method": "r²SCAN", "program": "dft", "energy_above_hull_meV_per_atom": 27, "magnetic_order": "none"}, "notes_on_the_results": {"notes": ["The plasma frequency is 4.82 eV along b, 3.73 at 2° from the normal to the ab plane and 2.99 at 2° from a, with a root mean square of 3.92. On their own k-mesh, these sums have 0.47 states per eV and atom at the Fermi level.", "The resistivity times λ is 12.8 × 10⁻¹⁶ Ω m² along b, 21.7 at 13° from the normal to the ab plane and 26.7 at 13° from a, with a harmonic mean of 18.6."]}, "run_times": {"this_property": ["r²SCAN single point with band energies, 5 runs (8 atoms, 240 k-points): from 16 s (bands at 112 k-points) to 32 s (bands at 770 k-points) on 16 vCPUs (AMD EPYC), summing to 2.2 min.", "BoltzTraP2, band interpolation and Boltzmann transport, 3 runs (8 atoms, 5 bands): from 5 s (112 irreducible k-points) to 7 s (770 irreducible k-points) on 4 vCPUs (AMD EPYC), summing to 18 s.", "Together these used 36 vCPU-minutes."]}}